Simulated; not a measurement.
{"formula": "Nb3V8In", "space_group": "P3m1", "property": "orbital make-up of the electronic states", "method": {"name": "r²SCAN, with Löwdin's projections of the states", "program": "our DFT code", "known_error": "In our tests on 61 crystals, our DFT code and VASP agreed within 0.05 eV on a centre and 1 point on a share nine times in ten, but another choice of orbitals often changes a share by 10 to 60% of itself, and typically moves a centre by 0.1 eV, or by 0.3 for an early metal's d and 0.7 for a metal's p."}, "notes": ["Our DFT code projects the states on free atoms' orbitals, made orthogonal by Löwdin's method, and our own script averages over energy, so counts and shares are approximate.", "A shell's centre is the mean energy of the middle 80% of its filled states, over all its element's atoms, and its marks are the means around their 10% and 90% points. Its count includes its share of the bonds, so a formally empty shell has one too.", "Energies are from the Fermi level, and states are counted down to −17 eV. A shell may have gaps between its marks, so its centre is a mean and needn't be a level. Weight in a distant band can pull a mark far out, and the centre too.", "Densities of states are of both spins, and are converged to about 5%, except beside narrow peaks and in dips. Those at the Fermi level are averaged over about 0.1 eV, so beside a steep edge they take in its tail.", "The rest of the states lies in shells that aren't named, such as most elements' outer s, or in no orbital, as between the atoms. Most metals' empty p shells aren't projected on, so their neighbours' counts and shares take in part of that weight.", "These states are calculated without spin–orbit coupling, which would split In 5p."], "values": {"filled_shells": {"Nb 4d": {"electrons_per_atom": 4.3, "centre_eV": -1.66, "lower_mark_eV": -3.3, "upper_mark_eV": -0.5}, "V 3d": {"electrons_per_atom": 4.0, "centre_eV": -1.39, "lower_mark_eV": -3.0, "upper_mark_eV": -0.3}, "In 5s": {"electrons_per_atom": 1.1, "centre_eV": -6.58, "lower_mark_eV": -7.6, "upper_mark_eV": -3.4}, "In 5p": {"electrons_per_atom": 2.7, "centre_eV": -2.82, "lower_mark_eV": -4.6, "upper_mark_eV": -0.9}}, "states_at_the_fermi_level_per_eV_per_atom": 1.0, "mean_states_per_eV_per_atom_in_ranges_from_the_fermi_level": {"−1.5 to 0 eV": 1.59, "−0.3 to 0 eV": 1.2, "0 to 0.3 eV": 0.95, "0 to 1.5 eV": 0.88}, "shares_at_the_fermi_level_percent": {"V 3d": 67, "Nb 4d": 19, "In 5p": 1, "the rest": 12}, "states_at_the_fermi_level_per_eV_per_atom_of_its_element": {"Nb 4d": 0.76, "V 3d": 1.0, "In 5s": 0.012, "In 5p": 0.18}}, "structure": {"cell": {"a": 5.05, "c": 8.276}, "sites": [["Nb", "1a", 0, 0, 0], ["Nb", "1a", 0, 0, 0.3696], ["Nb", "1b", "1/3", "2/3", 0.4905], ["V", "1c", "2/3", "1/3", 0.4346], ["V", "1c", "2/3", "1/3", 0.9395], ["V", "3d", 0.4998, 0.5002, 0.1855], ["V", "3d", 0.8366, 0.1634, 0.6762], ["In", "1b", "1/3", "2/3", 0.8691]], "relaxed_in": "r²SCAN", "starting_structure": "a calculated one from the Alexandria database"}, "ground_state": {"method": "r²SCAN", "program": "our DFT code", "energy_above_hull_meV_per_atom": 76, "magnetic_order": "none"}, "notes_on_the_results": {"notes": ["Within 1.5 eV of the Fermi level the density of states, per eV and atom and averaged over about 0.1 eV, is highest (2.14) at −0.80 eV. It stays above half of that from −1.73 to −0.03 eV, which reaches beyond those 1.5 eV. Within 1.5 eV of the Fermi level it is lowest (0.60) at +0.85 eV."]}, "run_times": {"this_property": ["Our DFT code, r²SCAN single point with density of states (12 atoms, 320 k-points, 1,800-point k-mesh for the density of states): 33 s on 16 vCPUs (AMD EPYC)."]}}